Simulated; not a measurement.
{"formula": "CaPd2F6", "space_group": "C2/c", "property": "band gap", "method": {"name": "HSE06, without phonons or spin–orbit coupling, but for the values that name the coupling", "program": "dft", "known_error": "We have no test on such crystals, and in our tests on nine compounds of Pd, Pt or Ir without moments, none an oxide, fluoride or chloride, HSE06 missed the measured gap by 0.3 eV on average, either way."}, "notes": ["If this gap lies between the filled and the empty d levels of Pd, excitations within that shell can absorb light far below it.", "Coordinates of k are in the reciprocal axes of the conventional cell."], "values": {"band_gap_eV": 2.73, "gap_type": "direct", "valence_top_at": "Γ", "conduction_bottom_at": "Γ", "least_direct_gap_eV": 2.73, "band_gap_with_spin_orbit_eV": 2.7}, "structure": {"cell": {"a": 12.084, "b": 6.606, "c": 6.889, "beta": 94.35}, "sites": [["Ca", "4e", 0, 0.159, 0.25], ["Pd", "8f", 0.2434, 0.4974, 0.4795], ["F", "8f", 0.0919, 0.4044, 0.4127], ["F", "8f", 0.097, 0.0721, 0.967], ["F", "8f", 0.2476, 0.3513, 0.7327]], "relaxed_in": "r²SCAN", "starting_structure": "a calculated one from the Alexandria database"}, "ground_state": {"method": "r²SCAN", "program": "dft", "energy_above_hull_meV_per_atom": 107, "band_gap_eV": 1.0, "magnetic_order": "none"}, "notes_on_the_results": {"notes": ["The valence bands are as high at the zone-boundary point k = (1, 0, 0), to within 0.01 eV.", "The gap with spin–orbit coupling is HSE06's, less the 0.03 eV that the coupling takes from the gap in r²SCAN on this structure."]}, "run_times": {"this_property": ["HSE06 single point with band energies (18 atoms, 4×4×4 k-mesh, bands at 1 k-point): 43 s on 16 vCPUs (AMD EPYC).", "r²SCAN+SOC single point with band energies (18 atoms, 60 k-points, with a search for the band edges over many further k-points): 29 s on 16 vCPUs (AMD EPYC).", "Together these used 19 vCPU-minutes.", "Of these, the runs added for a study of the band edges with spin–orbit coupling (methods run: r²SCAN+SOC) used 7.7 vCPU-minutes.", "A calculation may also rest on runs that weren't added for it."]}}